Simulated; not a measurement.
{"formula": "HfPd4Au2", "space_group": "P1", "property": "Bader charges", "method": {"name": "r²SCAN, with Bader's analysis of the density", "program": "our DFT code", "known_error": "In our tests on over 100 crystals, our DFT code's and VASP's mean charges of an element differed by 0.01 e in the median, and by about 0.3 e at most, in perchlorates, where our DFT code's match a calculation with all the electrons."}, "notes": ["Sites are numbered by element in the order of the structure's list, and are given only where an element's atoms differ by 0.05 e or more.", "A Bader charge is not an oxidation state: in a salt it's usually smaller, and in an alloy it also counts how the atoms share the space.", "Our own script averages the atoms' charges, and gives any maximum of the density on a bond between two like atoms of a non-metal or metalloid to those atoms.", "Electrons between the atoms, as in an electride, count as an atom's unless the density has a maximum there.", "The values leave out spin–orbit coupling."], "structure": {"cell": {"a": 5.66, "b": 6.367, "c": 6.97, "alpha": 111.48, "beta": 91.09, "gamma": 102.51}, "sites": [["Hf", "1a", 0, 0, 0], ["Hf", "1a", 0.4052, 0.6987, 0.5784], ["Pd", "1a", 0.0533, 0.2735, 0.44], ["Pd", "1a", 0.1975, 0.8488, 0.295], ["Pd", "1a", 0.2673, 0.1135, 0.7179], ["Pd", "1a", 0.3404, 0.4142, 0.1513], ["Pd", "1a", 0.4877, 0.9865, 0.008], ["Pd", "1a", 0.5461, 0.2866, 0.4438], ["Pd", "1a", 0.7657, 0.1216, 0.722], ["Pd", "1a", 0.91, 0.7027, 0.5841], ["Au", "1a", 0.1282, 0.5594, 0.8683], ["Au", "1a", 0.6273, 0.5549, 0.8664], ["Au", "1a", 0.6994, 0.8544, 0.2993], ["Au", "1a", 0.8389, 0.4088, 0.1576]], "relaxed_in": "r²SCAN", "starting_structure": "a calculated one from the Alexandria database"}, "values": {"mean_charges_e": {"Hf": 1.9, "Pd": -0.29, "Au": -0.37}, "charges_of_unlike_sites_e": {"Pd1": -0.27, "Pd2": -0.25, "Pd3": -0.35, "Pd4": -0.27, "Pd5": -0.35, "Pd6": -0.18, "Pd7": -0.29, "Pd8": -0.36, "Au1": -0.4, "Au2": -0.37, "Au3": -0.42, "Au4": -0.3}, "mean_basin_volumes_Å3": {"Hf": 12.3, "Pd": 16.2, "Au": 18.2}}, "ground_state": {"method": "r²SCAN", "program": "our DFT code", "energy_above_hull_meV_per_atom": 45, "magnetic_order": "none"}, "run_times": {"this_property": ["Our DFT code, r²SCAN single point with Bader charges (14 atoms, 432 k-points): 2.1 min on 16 vCPUs (Intel Xeon)."]}}